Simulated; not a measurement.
{"formula": "LiBaNb2O6F", "space_group": "I-4m2", "property": "orbital make-up of the electronic states", "method": {"name": "r²SCAN, with Löwdin's projections of the states", "program": "our DFT code", "known_error": "In our tests on 61 crystals, our DFT code and VASP agreed within 0.05 eV on a centre and 1 point on a share nine times in ten, but another choice of orbitals often changes a share by 10 to 60% of itself, and typically moves a centre by 0.1 eV, or by 0.3 for an early metal's d and 0.7 for a metal's p."}, "notes": ["Our DFT code projects the states on free atoms' orbitals, made orthogonal by Löwdin's method, and our own script averages over energy, so counts and shares are approximate.", "A shell's centre is the mean energy of the middle 80% of its filled states, over all its element's atoms, and its marks are the means around their 10% and 90% points. Its count includes its share of the bonds, so a formally empty shell has one too.", "What a shell has below the lowest energy that is counted, as in the 2s bands of N, O and F, is left out, so its count can be short.", "Energies are from the valence-band top, and states are counted down to −12 eV, or −17 for Ba 5p. A shell may have gaps between its marks, so its centre is a mean and needn't be a level. Weight in a distant band can pull a mark far out, and the centre too.", "The shares of the highest filled and the lowest empty state are means over any states that are degenerate with them. Those within 0.3 eV can differ, since a flatter band nearby can outweigh that state.", "The rest of the states lies in shells that aren't named, such as most elements' outer s, or in no orbital, as between the atoms. Most metals' empty p shells aren't projected on, so their neighbours' counts and shares take in part of that weight.", "The empty d shell of Ba is projected on for the shares, and not for the counts.", "The d shell of Ba is wide enough to take in part of the neighbours' states, so its weight in the filled states can be too high.", "These states are calculated without spin–orbit coupling, which would split Ba 5p.", "The remaining notes are on the crystal's structure and ground state.", "The gap in r²SCAN is typically 20 to 30% too narrow, by our tests."], "values": {"filled_shells": {"Ba 5p": {"electrons_per_atom": 5.9, "centre_eV": -10.52, "lower_mark_eV": -10.9, "upper_mark_eV": -8.5}, "Nb 4d": {"electrons_per_atom": 2.6, "centre_eV": -3.79, "lower_mark_eV": -5.0, "upper_mark_eV": -2.3}, "O 2p": {"electrons_per_atom": 4.9, "centre_eV": -2.46, "lower_mark_eV": -4.6, "upper_mark_eV": -1.1}, "F 2p": {"electrons_per_atom": 5.8, "centre_eV": -4.04, "lower_mark_eV": -5.1, "upper_mark_eV": -2.8}}, "shares_within_0.3_eV_of_the_valence_band_top_percent": {"O 2p": 98, "Ba 5d": 1, "the rest": 1}, "shares_within_0.3_eV_of_the_conduction_band_bottom_percent": {"Nb 4d": 95, "O 2p": 4, "the rest": 1}, "shares_of_the_highest_filled_state_percent": {"O 2p": 99, "the rest": 1}, "shares_of_the_lowest_empty_state_percent": {"Nb 4d": 99, "Ba 5d": 1}}, "structure": {"cell": {"a": 3.854, "c": 20.841}, "sites": [["Li", "2a", 0, 0, 0], ["Ba", "2c", 0, 0.5, 0.25], ["Nb", "4f", 0, 0.5, 0.6261], ["O", "4e", 0, 0, 0.149], ["O", "4e", 0, 0, 0.3489], ["O", "4f", 0, 0.5, 0.5415], ["F", "2d", 0, 0.5, 0.75]], "relaxed_in": "r²SCAN", "starting_structure": "a calculated one from the Alexandria database"}, "ground_state": {"method": "r²SCAN", "program": "our DFT code", "energy_above_hull_meV_per_atom": 46, "magnetic_order": "none"}, "notes_on_the_results": {"notes": ["The highest energy at which Ba 5p holds most of the states is −10.16 eV, and the next band begins 4.75 eV above that."]}, "run_times": {"this_property": ["Our DFT code, r²SCAN single point with density of states, 2 runs (11 atoms, 7×7×7 k-mesh, 15×15×15 k-mesh for the density of states): 31 to 32 s each on 16 vCPUs (Intel Xeon).", "Of these, the runs added for the analysis of the shells (methods run: r²SCAN) used 8.3 vCPU-minutes.", "Of these, the runs added for the analysis of the band edges (methods run: r²SCAN) used 8.5 vCPU-minutes.", "A calculation may also rest on runs that weren't added for it."]}}